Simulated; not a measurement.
{"formula": "TlRe3Se4Cl2", "space_group": "P-1", "property": "band gap", "method": {"name": "HSE06, without phonons or spin–orbit coupling, but for the values that name the coupling", "program": "dft", "known_error": "We have no test on such crystals, and in our tests on other compounds of early transition metals HSE06 was usually wider than the measured gap, mostly an edge of absorption, by 0.4 to 1.0 eV."}, "notes": ["The change that spin–orbit coupling makes to the gap is from HSE06 made self-consistent with it.", "In our tests on five halides of Tl or Pb, HSE06's gap with the coupling was 0.4 to 1.0 eV narrower than the measured one.", "Coordinates of k are in the reciprocal axes of the conventional cell."], "structure": {"cell": {"a": 6.592, "b": 8.764, "c": 8.842, "alpha": 84.94, "beta": 82.5, "gamma": 68.87}, "sites": [["Tl", "2i", 0.2012, 0.1311, 0.4672], ["Re", "2i", 0.2757, 0.4204, 0.0244], ["Re", "2i", 0.3221, 0.6839, 0.1047], ["Re", "2i", 0.4068, 0.6032, 0.8158], ["Se", "2i", 0.0209, 0.7152, 0.942], ["Se", "2i", 0.2002, 0.4967, 0.3006], ["Se", "2i", 0.3628, 0.3423, 0.7505], ["Se", "2i", 0.4557, 0.8555, 0.8978], ["Cl", "2i", 0.0848, 0.9218, 0.2414], ["Cl", "2i", 0.2872, 0.7412, 0.5758]], "relaxed_in": "r²SCAN+rVV10", "starting_structure": "a calculated one from the Materials Project"}, "values": {"band_gap_eV": 2.19, "gap_type": "indirect", "valence_top_at": "Γ", "conduction_bottom_at": "zone-boundary point k = (0.5, 0.5, 0.5)", "least_direct_gap_eV": 2.36, "least_direct_gap_at": "zone-boundary point k = (0.5, 0.5, 0.5)", "band_gap_with_spin_orbit_eV": 2.1, "least_direct_gap_with_spin_orbit_eV": 2.21}, "ground_state": {"method": "r²SCAN+rVV10", "program": "dft", "energy_above_hull_meV_per_atom": 0, "band_gap_eV": 1.7, "band_gap_with_spin_orbit_eV": 1.61, "magnetic_order": "none"}, "run_times": {"this_property": ["HSE06 single point with band energies (20 atoms, 24 k-points, bands at 7 k-points): 40 s on 32 vCPUs (AMD EPYC).", "HSE06 single point with band energies (20 atoms, 12 k-points, bands at 3 k-points): 26 s on 16 vCPUs (AMD EPYC).", "HSE06+SOC single point with band energies (20 atoms, 12 k-points, bands at 3 k-points): 1.9 min on 32 vCPUs (AMD EPYC).", "Together these used 89 vCPU-minutes."]}}